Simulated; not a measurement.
{"formula": "Mo4Al17", "space_group": "C2/c", "property": "electric field gradients and quadrupole couplings", "method": {"name": "r²SCAN", "program": "dft", "known_error": "In our tests on 74 crystals, 83 quadrupole couplings of various elements lay typically 10% from the measured ones, and within 25% four times in five, though small ones can be far off."}, "notes": ["The gradients are for atoms at rest. Vzz is the tensor's principal value of largest size. A coupling is the size of eQVzz/h, for the isotope's tabulated quadrupole moment Q (Stone, IAEA, INDC(NDS)-0833, 2021). A site's number counts its element's sites in the structure's order."], "caution": "Some of these results are doubtful; see the notes after them.", "structure": {"cell": {"a": 9.145, "b": 4.898, "c": 28.684, "beta": 96.62}, "sites": [["Mo", "8f", 0.1131, 0.1416, 0.4595], ["Mo", "8f", 0.2047, 0.3425, 0.8204], ["Al", "4e", 0, 0.8155, 0.25], ["Al", "8f", 0.0313, 0.3288, 0.2009], ["Al", "8f", 0.0598, 0.1701, 0.6555], ["Al", "8f", 0.0961, 0.3179, 0.1058], ["Al", "8f", 0.1238, 0.1637, 0.5542], ["Al", "8f", 0.1268, 0.3607, 0.0071], ["Al", "8f", 0.1345, 0.345, 0.9141], ["Al", "8f", 0.1835, 0.1633, 0.3697], ["Al", "8f", 0.227, 0.1588, 0.273]], "relaxed_in": "r²SCAN", "starting_structure": "a calculated one from the Materials Project"}, "values": {"sites": {"Mo1": {"Vzz_1e21_V_per_m2": -5.41, "asymmetry": 0.4, "isotope": "95Mo", "quadrupole_coupling_size_MHz": 2.88, "highest_NQR_line_MHz": 0.838}, "Mo2": {"Vzz_1e21_V_per_m2": 5.61, "asymmetry": 0.29, "isotope": "95Mo", "quadrupole_coupling_size_MHz": 2.98, "highest_NQR_line_MHz": 0.88}, "Al1": {"Vzz_1e21_V_per_m2": -3.66, "asymmetry": 0.55, "Vzz_axis": "at 48° to its shortest bond (to Al)", "isotope": "27Al", "quadrupole_coupling_size_MHz": 13.0, "highest_NQR_line_MHz": 3.7}, "Al2": {"Vzz_1e21_V_per_m2": -3.73, "asymmetry": 0.45, "Vzz_axis": "at 16° to its shortest bond (to Mo)", "isotope": "27Al", "quadrupole_coupling_size_MHz": 13.2, "highest_NQR_line_MHz": 3.83}, "Al3": {"Vzz_1e21_V_per_m2": -3.71, "asymmetry": 0.72, "Vzz_axis": "at 48° to its shortest bond (to Al)", "isotope": "27Al", "quadrupole_coupling_size_MHz": 13.2, "highest_NQR_line_MHz": 3.65}, "Al4": {"Vzz_1e21_V_per_m2": -3.65, "asymmetry": 0.73, "Vzz_axis": "at 16° to its shortest bond (to Mo)", "isotope": "27Al", "quadrupole_coupling_size_MHz": 12.9, "highest_NQR_line_MHz": 3.58}, "Al5": {"Vzz_1e21_V_per_m2": -3.71, "asymmetry": 0.76, "Vzz_axis": "towards a neighbouring Mo", "isotope": "27Al", "quadrupole_coupling_size_MHz": 13.2, "highest_NQR_line_MHz": 3.62}, "Al6": {"Vzz_1e21_V_per_m2": 2.07, "asymmetry": 0.94, "Vzz_axis": "at 86° to its shortest bond (to Al)", "isotope": "27Al", "quadrupole_coupling_size_MHz": 7.34, "highest_NQR_line_MHz": 1.96}, "Al7": {"Vzz_1e21_V_per_m2": 2.37, "asymmetry": 0.2, "Vzz_axis": "at 37° to its shortest bond (to Al)", "isotope": "27Al", "quadrupole_coupling_size_MHz": 8.41, "highest_NQR_line_MHz": 2.5}, "Al8": {"Vzz_1e21_V_per_m2": 1.97, "asymmetry": 0.66, "Vzz_axis": "at 38° to its shortest bond (to Al)", "isotope": "27Al", "quadrupole_coupling_size_MHz": 6.98, "highest_NQR_line_MHz": 1.95}, "Al9": {"Vzz_1e21_V_per_m2": 1.8, "asymmetry": 0.01, "Vzz_axis": "at 38° to its shortest bond (to Al)", "isotope": "27Al", "quadrupole_coupling_size_MHz": 6.36, "highest_NQR_line_MHz": 1.91}}}, "ground_state": {"method": "r²SCAN", "program": "dft", "energy_above_hull_meV_per_atom": 9, "magnetic_order": "none"}, "notes_on_the_results": {"notes": ["By Löwdin's projections, Al2's p orbital along the axis of Vzz holds 0.81 electrons, and the two across it 0.63 each on average; Al3's p orbital along the axis of Vzz holds 0.81 electrons, and the two across it 0.64 each on average; Al5's p orbital along the axis of Vzz holds 0.79 electrons, and the two across it 0.62 each on average. These counts move charge from anions to cations, so they compare only between sites with like neighbours, and to about 0.03 electron. In our tests an imbalance of under 0.2 electron followed the gradient poorly.", "At Mo1 and Mo2, a coarser mesh of k-points may change the gradient by up to a quarter, or by 0.04 × 10²¹ V/m² where it is small.", "Where the asymmetry is near 1, Vzz's sign and axis say little."]}, "run_times": {"this_property": ["r²SCAN single point with electric field gradients, 2 runs (42 atoms): 17 s (96 k-points) and 26 s (192 k-points) on 16 vCPUs (AMD EPYC).", "r²SCAN single point (42 atoms, 160 k-points): 43 s on 16 vCPUs (AMD EPYC).", "Together these used 23 vCPU-minutes."]}}